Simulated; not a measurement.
{"formula": "SrAgZn2Al", "space_group": "Imm2", "property": "Bader charges", "method": {"name": "r²SCAN, with Bader's analysis of the density", "program": "our DFT code", "known_error": "In our tests on over 100 crystals, our DFT code's and VASP's mean charges of an element differed by 0.01 e in the median, and by about 0.3 e at most, in perchlorates, where our DFT code's match a calculation with all the electrons."}, "notes": ["Sites are numbered by element in the order of the structure's list, and are given only where an element's atoms differ by 0.05 e or more.", "A Bader charge is not an oxidation state: in a salt it's usually smaller, and in an alloy it also counts how the atoms share the space.", "Our own script averages the atoms' charges, and gives any maximum of the density on a bond between two like atoms of a non-metal or metalloid to those atoms.", "Electrons between the atoms, as in an electride, count as an atom's unless the density has a maximum there."], "structure": {"cell": {"a": 4.355, "b": 4.351, "c": 11.143}, "sites": [["Sr", "2a", 0, 0, 0], ["Ag", "2a", 0, 0, 0.3797], ["Zn", "2a", 0, 0, 0.6202], ["Zn", "2b", 0, 0.5, 0.2413], ["Al", "2b", 0, 0.5, 0.7465]], "relaxed_in": "r²SCAN", "starting_structure": "a calculated one from the Alexandria database"}, "values": {"mean_charges_e": {"Sr": 1.39, "Ag": -1.18, "Zn": -0.48, "Al": 0.75}, "charges_of_unlike_sites_e": {"Zn1": -0.81, "Zn2": -0.14}, "mean_basin_volumes_Å3": {"Sr": 19.5, "Ag": 28.0, "Zn": 21.0, "Al": 16.1}}, "ground_state": {"method": "r²SCAN", "program": "our DFT code", "energy_above_hull_meV_per_atom": 50, "magnetic_order": "none"}, "run_times": {"this_property": ["Our DFT code, r²SCAN single point with Bader charges (5 atoms, 864 k-points): 32 s on 4 vCPUs (AMD EPYC)."]}}